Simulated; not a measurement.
{"formula": "WMoO6", "space_group": "Amm2", "property": "point defect", "of": {"defect": "W vacancy"}, "method": {"name": "r²SCAN supercell at one k-point, searched from several starting structures in PBEsol, corrected for its size, and set against HSE06's band edges", "program": "VASP 6.6.1, with our DFT code for the band edges and the permittivity, and pydefect 0.10.1 for the correction", "known_error": "This sort of defect wasn't checked systematically, but donors' levels deeper than 0.1 eV were 0.4 eV from measured ones on average, and anion vacancies' 0.6 eV; formation energies were 0.5 eV off for Schottky and Frenkel pairs, nearly all in halides, and a like calculation of neutral oxygen vacancies was 0.8 eV off."}, "notes": ["Charges from +2 to −6 were calculated, in a supercell of 64 atoms whose images lie 10.7 Å apart. There, at one mean-value k-point, away from Γ, VASP relaxed 60 defect structures with PBEsol, and then, with r²SCAN, the best at each charge that the defect held. A relaxation stops, often at its first step in the second functional, once it is predicted to gain under 4 meV more in the first or 8 meV in the second, and that gain is counted. One that runs out of steps may have up to 50 meV left. The size correction (after Kumagai and Oba) uses a static permittivity of 9 to 176 by axis.", "The band edges are HSE06's, by our DFT code, 2.7 eV apart. Aligned by the mean electrostatic potential, HSE06's valence-band top lies 0.66 eV below r²SCAN's, and its conduction-band bottom 0.28 eV above r²SCAN's, whose gap is 1.79 eV with the supercell's settings. These values leave out spin–orbit coupling, which narrows the ground state's gap by 0.07 eV. Unless it is said below, a deep level stays put while those edges move, so its depth changes by that edge's shift.", "Each charge's spin was chosen at a k-point that splits degenerate levels, and in PBEsol unless another came close there, so a higher one may be the true one. Only the nearest neighbours are listed, so longer bonds may be left out.", "The remaining notes are on the crystal's structure and ground state.", "The gap in r²SCAN is typically 20 to 30% too narrow, by our tests."], "caution": "Some of these results are doubtful; see the notes after them.", "structure": {"cell": {"a": 7.364, "b": 5.512, "c": 5.559}, "sites": [["W", "2a", 0, 0, 0], ["Mo", "2b", 0.5, 0, 0.1482], ["O", "4c", 0.2509, 0, 0.0693], ["O", "4d", 0, 0.2455, 0.7965], ["O", "4e", 0.5, 0.2443, 0.3425]], "relaxed_in": "r²SCAN", "starting_structure": "a calculated one from the Materials Project"}, "values": {"stable_charges": null, "transition_levels": null}, "ground_state": {"method": "r²SCAN", "program": "our DFT code", "energy_above_hull_meV_per_atom": 7, "magnetic_order": "none"}, "notes_on_the_results": {"notes": ["The defect's levels aren't settled, since at a charge of −4 the whole cell rearranged. Started from the same rearrangement, the perfect supercell gains nothing that matters in PBEsol, so the rearrangement is the defect's own, and reaches too far for this cell.", "The study goes on without counting those runs of the defect, so none of the numbers below is settled. That leaves no calculated state at a charge of −4, though one there may be stable. It may lie far lower, so any formation energy below may be far too high, and any charge beyond those that were calculated is a guess. As the Fermi level rises through the gap, the defect's charge goes from +2 to +1, then −2, then −6. (+2/+1) lies 1.03 eV above the valence-band top and 1.70 eV below the conduction-band bottom. (+1/−2) lies 1.38 eV above the valence-band top and 1.35 eV below the conduction-band bottom. It takes more than one electron at once (negative U), and there the charge 0 lies 0.51 eV higher and −1 lies 0.04 eV higher. (−2/−6) isn't settled: at a charge of −4, a state that holds its hole may be missing. The charge of −2 may not be stable at all, since the state at a charge of −4 may lie lower.", "At a charge of −6, its 4 nearest O (at first 1.76 to 1.89 Å away) move by up to 0.3 Å outwards. At a charge of −2, with two unpaired electrons and 96% of the atoms' spin on two O, its 4 nearest O (at first 1.76 to 1.89 Å away) move by up to 0.3 Å outwards and 0.5 Å inwards, and two O have formed a bond of 1.22 Å. At a charge of +1, with one unpaired electron and 83% of the atoms' spin on three O, one O atom nearby moves 2.4 Å, into the empty site, and then has 1 O at 1.29 Å, while one other O atom moves 1.5 Å, and 4 atoms have between them formed 2 O–O bonds of 1.29 to 1.32 Å. At a charge of +2, one O atom nearby moves 2.2 Å, into the empty site, and then has 1 O at 1.23 Å, while one other O atom moves 1.5 Å, and 4 atoms have between them formed 2 O–O bonds of 1.24 Å.", "Formation energy, not settled: 7.12 eV with the Fermi level in mid-gap (4.73 eV at the valence-band top and 3.26 eV at the conduction-band bottom), under the conditions of growth that favour the defect most, with a chemical potential, counted from the element at 0 K, of −5.95 eV for W, in equilibrium with O₂ gas at 1000 K and 1 bar and solid WO₃ from the Materials Project. Under the conditions that favour it least, it costs 0.36 eV more. These energies put the crystal 7 meV per atom above its competing phases of other formulas, which is within the functional's error, so it is taken as level with them, which narrows the chemical potentials' range or fixes them.", "At a charge of −1 the defect can capture an electron from the conduction-band bottom, which frees 1.39 eV. Its luminescence isn't settled, since with the atoms held the charge of −2 didn't stay on the defect, so these numbers are only for information. The atoms then rearrange, by 11.4 amu^½ Å in mass-weighted distance, and give 1.73 eV to phonons, which is more than that, so it gives off no light. Of that relaxation, 0.23 eV is the correction for the cell's size, mostly for the ions' polarisation beyond it. The motion and its forces are only those within the cell. An atom moves by 1.5 Å or more, so that distance is too long if a like site lies nearer. By the forces that set off that motion, the phonons' mean energy is 18 meV, and so the Huang–Rhys factor is 94. The two states' parabolas cross 0.02 eV up, which is the classical barrier to capture without light. Any error in HSE06's gap passes into these energies. This capture is at the level (−1/−2), 1.34 eV above the valence-band top and 1.39 eV below the conduction-band bottom. That isn't among the levels above, since the state at a charge of −1 misses being stable by 0.04 eV where it comes nearest. In that state, with one unpaired electron and 93% of the atoms' spin on three O, one O atom nearby moves 2.3 Å, into the empty site, and then has 2 O at 1.33 to 1.37 Å.", "At a charge of +2 and −2 at least one starting structure didn't settle, or rearranged the whole cell, and is left out. At a charge of −4 or above, the vacancy's holes can bond the anions around it in many ways. So further starting structures brought those anions together, or moved one towards the empty site. The most promising new structures, if any, were also relaxed in r²SCAN, and count where it finds them clearly lower. A still lower one isn't ruled out. At a charge of −6 the correction for the cell's size is 2.2 eV. It takes the charge as a point, and hasn't been tested here at so high a charge, so what rests on that state is less sure than usual.", "These further numbers aren't settled. A state at a charge of −4 isn't counted, since the whole cell rearranged. If it is counted, then by r²SCAN's own states, at +2, +1, 0, −1, −2, −3, −4, −5 and −6, (−2/−6) lies 0.29 eV below the conduction-band bottom, the metastable (−4/−5) lies 0.00 eV below the conduction-band bottom and the uncounted state at a charge of −4 misses being stable by 0.88 eV. A carrier in a wide orbital is counted from its band edge there, and moves with it from r²SCAN to HSE06. The energy of so spread an electron depends on the cell. At its one k-point, the perfect crystal's lowest empty level lies 0.29 eV above the conduction-band bottom.", "Another form of this crystal is 4 meV per atom lower, so this one may be unstable to a distortion that this supercell can't hold."]}, "run_times": {"this_property": ["Our DFT code, r²SCAN single point (8 atoms, 72 k-points): 5 s on 4 vCPUs (AMD EPYC).", "Our DFT code, HSE06 single point with band energies (8 atoms, 72 k-points, bands at 2 k-points): 24 s on 16 vCPUs (AMD EPYC).", "Our DFT code, r²SCAN single point with band energies (8 atoms, 200 k-points, bands at 4 k-points): 11 s on 4 vCPUs (AMD EPYC).", "Our DFT code, r²SCAN DFPT Γ-point phonons, permittivity and Born charges with their ground state (8 atoms, 128 k-points, further k-points of its own for the field's response): 18 s on 16 vCPUs (AMD EPYC).", "Our DFT code, r²SCAN DFPT Γ-point phonons with their ground state (8 atoms, 512 k-points): 22 s on 16 vCPUs (AMD EPYC).", "pydefect, finite-size charge corrections, 66 runs: 2 to 5 s each on 4 vCPUs (AMD EPYC), summing to 3.5 min.", "Its runs, timed or not, include those on the perfect crystal, and any on an element, but not those behind its hull of competing phases."]}}